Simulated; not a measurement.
{"reaction": "Hf(MeCp)2Me(OMe) + HF → Hf(MeCp)2MeF + MeOH", "what": "Exchange of OMe in methoxo(methyl)bis(methylcyclopentadienyl)hafnium with HF, in the gas", "ligands": {"MeCp": "methylcyclopentadienyl", "Me": "methyl", "OMe": "methoxo"}, "about": "Each species is calculated as one uncharged molecule in vacuum, in its lowest form found, whatever its form in a real solid, liquid or vapour. Molecules are chosen to fill series, and some have never been made.", "series": ["Exchange of OMe in Hf(MeCp)2Me(OMe) with a co-reactant, in the gas"], "method": {"program": "The DFT code, in Gaussian basis sets, with all electrons and scalar relativity (X2C).", "structures": "Shapes, conformers and spins were searched with the learned potential OrbMol-v2. The lowest few of each spin were then relaxed in PBE0-D3(BJ), which also gave the harmonic vibrations. That used x2c-TZVPPall on C and H, and the energies' basis on other atoms.", "energies": "Single points on those structures, each with a search for lower electronic states, in x2c-TZVPPall (quadruple zeta from K on) with added diffuse functions, and with no counterpoise correction. Open shells are unrestricted, and so is a singlet where that lowers it. Each species has the spin that is lowest in ωB97M-V, which is the main method. ωB97M(2) is a double hybrid.", "CCSD(T)": "On restricted Hartree–Fock orbitals, in x2c-TZVPPall, plus MP2's change on going to x2c-QZVPPall with added diffuse functions. Hf to Hg instead have cc-pwCVTZ-PP and cc-pwCVQZ-PP, with core potentials. The valence is correlated, with any shells just under it, and the rest is frozen. It isn't extrapolated to a complete basis.", "thermal_terms": "An ideal gas at 1 bar, of rigid rotors with PBE0-D3(BJ)'s unscaled harmonic vibrations. The entropy of modes under about 100 cm⁻¹ is damped by Grimme's formula. Only one conformer counts, so entropies and free energies of floppy molecules are rough. All the methods share these terms, and the spin–orbit shift.", "charges_and_bond_orders": "Intrinsic charges and spin populations come from the DFT code's own form of intrinsic atomic orbitals, and bond orders are Wiberg–Mayer indices in similar orbitals.", "spin_orbit_coupling": "Its shift is that of self-consistent two-component PBE0, in a triple-zeta basis with spin–orbit core potentials on heavy atoms. A light degenerate radical has its first-order lowering instead, and a free F, Cl or Br atom has its hydride's shift plus that lowering (an atom's from the DFT code's built-in PBE atom)."}, "check_against_measurements": "This reaction counts as unchecked, as the check had too few cases like it. On 30 measured exchange enthalpies (nearly all the mean, per ligand, of replacing all of a centre's halides, methyls or hydrides with HF or water), ωB97M-V is off by a mean of 5 kJ/mol (11%), and passes the marks that were set beforehand.", "check_of_the_search": "Of 139 random reactions that were searched again, with 2.5 times the effort and other random starts, 0 of 263 species and 2 of 32 saddles came out over 4 kJ/mol lower. The largest fall in a barrier was 41 kJ/mol (13%). The reaction enthalpies moved by a mean of 0.1 kJ/mol (0.04%). That leaves out 1 whose repeat hadn't ended.", "products_less_reactants": {"enthalpy_at_298_K_kJ_per_mol": {"ωB97M-V": -50.8, "PBE0-D3(BJ)": -48.5, "r²SCAN-D4": -53.3, "ωB97M(2)": -46.8, "CCSD(T)": -44.1}, "agreement": "The 5 values agree on its sign. They span 9 kJ/mol, or 18% of ωB97M-V's.", "its_parts_kJ_per_mol": {"ωB97M-V electronic energy": -54.5, "spin–orbit shift": 0.0, "PBE0-D3(BJ) zero-point energy": 6.9, "heating to 298 K": -3.3}, "PBE0-D3(BJ)_entropy_at_298_K_J_per_mol_K": 26, "ωB97M-V_Gibbs_energy_at_1_bar_kJ_per_mol": {"298 K": -59, "500 K": -65, "700 K": -70}, "D3(BJ)_dispersion's_part_of_PBE0's_value_kJ_per_mol": 11.0}, "barrier": {"path": "One step, in the reactant's spin, in which one molecule of the co-reactant binds to the centre, and passes a hydrogen to the leaving ligand's donor atom. No other mechanism was searched, and one may be faster. Any complex of the two reactants isn't calculated here. Where a Lewis acid meets a base such as NH3 or H2O, the barrier from their complex can be higher by 100 kJ/mol or more.", "search": "It's the lowest found in 32 tries with the learned potential OrbMol-v2, refined in PBE0-D3(BJ). Only the potential's own saddle, which lies close by, was followed downhill to both sides.", "check_against_measurements": "This kind of step is unchecked, as the check had no such case. A check on 9 measured activation energies (of β-hydride elimination from alkyls of B, Al and Ga, and of the decay of SiH4, Si2H6 and GeH4) missed its marks, as only 5 gave a saddle in PBE0. With ωB97M-V added for such saddles, 9 of the same cases give one, and ωB97M-V is off by a mean of 10 kJ/mol (6.3%), and most on Si2H6, whose saddle lies under its products. Its changes between like molecules are 83% off, and too few are clear for a verdict.", "notes": ["The saddle lies below the separate reactants, which first bind to each other."], "from_the_separate_reactants_to_the_saddle_without_tunnelling": {"enthalpy_at_298_K_kJ_per_mol": {"ωB97M-V": -25.3, "PBE0-D3(BJ)": -23.0, "r²SCAN-D4": -30.1, "ωB97M(2)": -22.2, "CCSD(T)": -17.7}, "agreement": "The 5 values agree on its sign. They span 12 kJ/mol, or 49% of ωB97M-V's.", "its_parts_kJ_per_mol": {"ωB97M-V electronic energy": -24.9, "spin–orbit shift": 0.3, "PBE0-D3(BJ) zero-point energy": 6.3, "heating to 298 K": -6.9}, "PBE0-D3(BJ)_entropy_at_298_K_J_per_mol_K": -162, "ωB97M-V_Gibbs_energy_at_1_bar_kJ_per_mol": {"298 K": 23, "500 K": 56, "700 K": 89}, "D3(BJ)_dispersion's_part_of_PBE0's_value_kJ_per_mol": -9.6}, "saddle_in_PBE0-D3(BJ)": {"imaginary_wavenumber_cm⁻¹": 208, "breaking": [{"bond": "F–H", "length_Å": 1.083, "order": 0.42}, {"bond": "Hf–O", "length_Å": 2.103, "order": 0.57}], "forming": [{"bond": "O–H", "length_Å": 1.245, "order": 0.37}, {"bond": "Hf–F", "length_Å": 2.56, "order": 0.17}], "moving_hydrogen's_intrinsic_charge_e": 0.42, "centre's_intrinsic_charge_e": 1.38, "atoms_Å": "Hf 0.000 0.000 0.000; C 2.346 -0.780 -0.184; C 1.689 -1.881 0.418; C 1.975 -2.457 1.762; C 0.757 -2.368 -0.515; C 0.868 -1.613 -1.706; C 1.864 -0.645 -1.509; H 3.113 -0.181 0.283; H 1.089 -2.925 2.193; H 2.325 -1.695 2.455; H 2.744 -3.229 1.676; H 0.066 -3.180 -0.345; H 0.284 -1.754 -2.600; H 2.190 0.083 -2.234; C 0.631 2.333 0.685; C -0.786 2.286 0.728; C -1.637 2.442 1.942; C -1.229 2.106 -0.596; C -0.104 2.039 -1.449; C 1.045 2.202 -0.651; H 1.275 2.427 1.544; H -1.135 2.045 2.825; H -2.587 1.918 1.829; H -1.854 3.497 2.126; H -2.258 2.018 -0.907; H -0.128 1.891 -2.517; H 2.067 2.201 -0.995; C -1.816 -0.668 -1.187; H -1.924 -1.757 -1.193; H -1.812 -0.345 -2.233; H -2.722 -0.254 -0.733; C -1.965 -1.818 1.878; O -1.137 -0.723 1.614; H -1.404 -2.760 1.866; H -2.752 -1.881 1.124; H -2.432 -1.708 2.860; F 0.764 0.141 2.439; H -0.190 -0.363 2.337"}}, "rates": {"method": "Transition-state theory for this one path, with no tunnelling or recrossing, for a free precursor molecule in 100 Pa of the co-reactant. It's capped where the step or its reverse would outrun the collisions of hard spheres 5 Å across. Where the two bind by over about 90 kJ/mol, most of the precursor can be held as their complex, and reacts more slowly than this. It's the forward rate alone, in the high-pressure limit, so a small molecule at a reactor's pressure can be far slower, and a surface far faster. The rates aren't checked against measurements, and an error of 10 kJ/mol changes one 8-fold at 300 °C. The methods share their entropies, whose error can be tenfold too, and isn't in the spread.", "200 °C": {"log10_of_the_rate_per_s": {"ωB97M-V": 4.3, "PBE0-D3(BJ)": 4.0, "r²SCAN-D4": 4.8, "ωB97M(2)": 3.9, "CCSD(T)": 3.4}, "spread_across_methods_in_powers_of_ten": 1.4, "in_ωB97M-V": {"set_by": "the saddle", "ΔH_kJ_per_mol": -27, "log10_of_the_prefactor_of_exp(−ΔH/RT)_per_s": 1.3}}, "300 °C": {"log10_of_the_rate_per_s": {"ωB97M-V": 3.9, "PBE0-D3(BJ)": 3.6, "r²SCAN-D4": 4.3, "ωB97M(2)": 3.6, "CCSD(T)": 3.2}, "spread_across_methods_in_powers_of_ten": 1.1, "in_ωB97M-V": {"set_by": "the saddle", "ΔH_kJ_per_mol": -28, "log10_of_the_prefactor_of_exp(−ΔH/RT)_per_s": 1.3}}, "400 °C": {"log10_of_the_rate_per_s": {"ωB97M-V": 3.6, "PBE0-D3(BJ)": 3.4, "r²SCAN-D4": 3.9, "ωB97M(2)": 3.3, "CCSD(T)": 3.0}, "spread_across_methods_in_powers_of_ten": 1.0, "in_ωB97M-V": {"set_by": "the saddle", "ΔH_kJ_per_mol": -28, "log10_of_the_prefactor_of_exp(−ΔH/RT)_per_s": 1.4}}}, "species": [{"species": "Hf(MeCp)2Me(OMe)", "name": "methoxo(methyl)bis(methylcyclopentadienyl)hafnium", "formula": "C14H20HfO", "spin": "singlet", "starts_relaxed": {"by the learned potential": 32, "by DFT, until clearly higher": 2}, "in_PBE0-D3(BJ)": {"bonds_to_the_centre": [{"ligand": "MeCp", "count": 1, "binds": "by 5 of its 5 possible donor atoms", "distances_Å": {"Hf–C": [2.508, 2.51, 2.52, 2.522, 2.525]}, "sum_of_those_bonds'_orders": 1.16, "ligand's_intrinsic_charge_e": -0.29}, {"ligand": "MeCp", "count": 1, "binds": "by 5 of its 5 possible donor atoms", "distances_Å": {"Hf–C": [2.5, 2.523, 2.529, 2.535, 2.554]}, "sum_of_those_bonds'_orders": 1.14, "ligand's_intrinsic_charge_e": -0.3}, {"ligand": "Me", "count": 1, "distances_Å": {"Hf–C": 2.26}, "bond_order": 0.82, "relaxed_force_constant_N_per_m": 170, "ligand's_intrinsic_charge_e": -0.39}, {"ligand": "OMe", "count": 1, "distances_Å": {"Hf–O": 1.934}, "bond_order": 0.99, "relaxed_force_constant_N_per_m": 313, "ligand's_intrinsic_charge_e": -0.36}], "angles_degrees": {"C–Hf–MeCp": [104, 105], "C–Hf–O": [97], "MeCp–Hf–MeCp": [130], "MeCp–Hf–O": [107, 109]}, "centre's_charge_e": {"intrinsic": 1.33, "Bader": 2.29}, "dipole_moment_D": 2.04, "highest_filled_level_eV": -6.29, "orbital_gap_eV": 6.01, "zero_point_energy_kJ_per_mol": 790.4, "entropy_at_298_K_J_per_mol_K": 582, "strongest_harmonic_infrared_bands_[cm⁻¹,km/mol]": [[811, 141], [822, 84], [1224, 367], [2979, 123], [3051, 102]], "atoms_Å": "Hf 0.000 0.000 0.000; C 2.431 -0.615 0.109; C 1.762 -1.563 0.911; C 1.928 -1.745 2.382; C 0.950 -2.336 0.046; C 1.121 -1.867 -1.270; C 2.034 -0.794 -1.234; H 3.131 0.123 0.471; H 0.998 -2.056 2.857; H 2.259 -0.822 2.861; H 2.678 -2.512 2.593; H 0.292 -3.135 0.352; H 0.623 -2.244 -2.148; H 2.366 -0.215 -2.081; C 0.967 2.083 0.989; C -0.403 2.140 1.335; C -0.972 2.070 2.710; C -1.127 2.266 0.137; C -0.213 2.337 -0.942; C 1.083 2.240 -0.415; H 1.783 1.994 1.690; H -0.298 1.550 3.392; H -1.924 1.540 2.711; H -1.139 3.074 3.108; H -2.204 2.282 0.055; H -0.473 2.430 -1.985; H 2.003 2.256 -0.978; C -1.355 -0.337 -1.777; H -1.679 -1.383 -1.809; H -0.898 -0.114 -2.747; H -2.256 0.278 -1.695; C -1.746 -1.641 2.180; O -1.209 -0.683 1.346; H -1.254 -2.616 2.062; H -2.812 -1.782 1.966; H -1.654 -1.343 3.232"}}, {"species": "HF", "name": "hydrogen fluoride", "formula": "HF", "smiles": "F", "spin": "singlet"}, {"species": "Hf(MeCp)2MeF", "name": "fluoro(methyl)bis(methylcyclopentadienyl)hafnium", "formula": "C13H17FHf", "spin": "singlet", "starts_relaxed": {"by the learned potential": 32, "by DFT, until clearly higher": 2}, "in_PBE0-D3(BJ)": {"bonds_to_the_centre": [{"ligand": "MeCp", "count": 1, "binds": "by 5 of its 5 possible donor atoms", "distances_Å": {"Hf–C": [2.497, 2.5, 2.511, 2.511, 2.528]}, "sum_of_those_bonds'_orders": 1.2, "ligand's_intrinsic_charge_e": -0.26}, {"ligand": "MeCp", "count": 1, "binds": "by 5 of its 5 possible donor atoms", "distances_Å": {"Hf–C": [2.485, 2.496, 2.513, 2.525, 2.546]}, "sum_of_those_bonds'_orders": 1.19, "ligand's_intrinsic_charge_e": -0.27}, {"ligand": "Me", "count": 1, "distances_Å": {"Hf–C": 2.251}, "bond_order": 0.83, "relaxed_force_constant_N_per_m": 175, "ligand's_intrinsic_charge_e": -0.38}, {"ligand": "F", "count": 1, "distances_Å": {"Hf–F": 1.934}, "bond_order": 0.78, "relaxed_force_constant_N_per_m": 332, "ligand's_intrinsic_charge_e": -0.51}], "angles_degrees": {"C–Hf–F": [98], "C–Hf–MeCp": [104, 105], "F–Hf–MeCp": [106], "MeCp–Hf–MeCp": [132]}, "centre's_charge_e": {"intrinsic": 1.42, "Bader": 2.31}, "dipole_moment_D": 2.31, "highest_filled_level_eV": -6.7, "orbital_gap_eV": 6.15, "zero_point_energy_kJ_per_mol": 687.0, "entropy_at_298_K_J_per_mol_K": 543, "strongest_harmonic_infrared_bands_[cm⁻¹,km/mol]": [[584, 73], [811, 107], [826, 102], [867, 60], [3052, 54]], "atoms_Å": "Hf 0.000 0.000 0.000; C -0.880 -0.823 -2.203; C -2.019 -0.582 -1.404; C -2.985 -1.605 -0.912; C -2.063 0.806 -1.153; C -0.971 1.420 -1.814; C -0.243 0.409 -2.466; H -0.538 -1.794 -2.527; H -3.667 -1.906 -1.712; H -2.466 -2.496 -0.557; H -3.590 -1.215 -0.092; H -2.819 1.312 -0.573; H -0.742 2.475 -1.822; H 0.656 0.546 -3.044; C -1.043 1.252 1.876; C -0.256 0.271 2.518; C -0.755 -0.861 3.348; C 1.089 0.554 2.210; C 1.139 1.729 1.424; C -0.179 2.168 1.223; H -2.120 1.316 1.923; H -0.650 -0.629 4.411; H -0.200 -1.775 3.140; H -1.809 -1.059 3.152; H 1.938 -0.041 2.511; H 2.032 2.190 1.034; H -0.483 3.042 0.668; C 2.115 -0.122 -0.760; H 2.795 -0.401 0.050; H 2.499 0.806 -1.196; H 2.191 -0.894 -1.534; F -0.204 -1.841 0.556"}}, {"species": "MeOH", "name": "methanol", "formula": "CH4O", "smiles": "CO", "spin": "singlet"}], "run_times": ["search over shapes, conformers and spins, with the learned potential OrbMol-v2, 4 runs (2 to 36 atoms): 10 to 341 s each on 4 vCPUs (AMD EPYC).", "PBE0-D3(BJ) relaxations and vibrations, in the DFT code, 2 runs (32 to 36 atoms): 419 to 785 s each on 16 vCPUs (AMD EPYC).", "single points in four functionals, with PBE0's charges and bond orders, in the DFT code, 3 runs (32 to 38 atoms): 182 to 236 s each on 16 vCPUs (AMD EPYC).", "PBE0-D3(BJ) relaxations and vibrations, in the DFT code, 2 runs (2 to 6 atoms): 4 to 16 s each on 4 vCPUs (AMD EPYC).", "single points in four functionals, with PBE0's charges and bond orders, in the DFT code, 2 runs (2 to 6 atoms): 9 to 20 s each on 4 vCPUs (AMD EPYC).", "PBE0 single points without and with spin–orbit coupling, in the DFT code, 3 runs (32 to 38 atoms): 19 to 25 s each on 16 vCPUs (AMD EPYC).", "CCSD(T) in a triple-zeta basis, and MP2 in a quadruple-zeta one, in the DFT code, 3 runs (32 to 38 atoms): 122 to 625 s each on one H200.", "PBE0 single points without and with spin–orbit coupling, in the DFT code, 2 runs (2 to 6 atoms): 3 to 7 s each on 4 vCPUs (AMD EPYC).", "CCSD(T) in a triple-zeta basis, and MP2 in a quadruple-zeta one, in the DFT code, 2 runs (2 to 6 atoms): 3 to 5 s each on 4 vCPUs (AMD EPYC).", "search for the saddle point, with the learned potential OrbMol-v2 (38 atoms): 963 s on 4 vCPUs (AMD EPYC).", "PBE0-D3(BJ) saddle search and vibrations, in the DFT code (38 atoms): 377 s on 16 vCPUs (AMD EPYC)."]}